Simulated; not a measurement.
{"formula": "NaHg2F8", "space_group": "C2/m", "property": "Bader charges", "method": {"name": "r²SCAN+rVV10, with Bader's analysis of the density", "program": "our DFT code", "known_error": "In our tests on over 100 crystals, our DFT code's and VASP's mean charges of an element differed by 0.01 e in the median, and by about 0.3 e at most, in perchlorates, where our DFT code's match a calculation with all the electrons."}, "notes": ["A Bader charge is not an oxidation state: in a salt it's usually smaller, and in an alloy it also counts how the atoms share the space.", "Our own script averages the atoms' charges, and gives any maximum of the density on a bond between two like atoms of a non-metal or metalloid to those atoms.", "Electrons between the atoms, as in an electride, count as an atom's unless the density has a maximum there.", "The values leave out spin–orbit coupling.", "The remaining notes are on the crystal's structure and ground state.", "Without a U, r²SCAN+rVV10 can turn an insulating oxide or halide with moments into a metal.", "r²SCAN+rVV10 can give a metal moments that are too large, or that the real one lacks, and can choose the wrong order."], "caution": "The crystal's structure or ground state is in some doubt; see the notes after the results.", "values": {"mean_charges_e": {"Na": 0.91, "Hg": 1.76, "F": -0.55}, "mean_basin_volumes_Å3": {"Na": 7.8, "Hg": 15.9, "F": 14.7}}, "structure": {"cell": {"a": 9.53, "b": 6.537, "c": 5.198, "beta": 103.86}, "sites": [["Na", "2a", 0, 0, 0], ["Hg", "4i", 0.3289, 0, 0.7278], ["F", "4i", 0.1196, 0, 0.692], ["F", "4i", 0.458, 0, 0.2322], ["F", "8j", 0.174, 0.1968, 0.2497]], "relaxed_in": "r²SCAN+rVV10", "starting_structure": "a calculated one from the Alexandria database"}, "ground_state": {"method": "r²SCAN+rVV10", "program": "our DFT code", "energy_above_hull_meV_per_atom": 44, "magnetic_order": "antiferromagnetic", "kind_of_order_is_decided_in_this_method": false}, "notes_on_the_results": {"notes": ["The remaining notes are on the crystal's structure and ground state.", "The magnetic order is undecided, since the lowest states are too close to rank with confidence.", "The ground state's Fermi level lies about 0.3 eV above a gap of about 1.4 eV, with 2 electrons between them for every 22 atoms."]}, "run_times": {"this_property": ["Our DFT code, r²SCAN+rVV10 single point with Bader charges (22 atoms, 288 k-points, spin-polarised): 76 s on 16 vCPUs (Intel Xeon)."]}}